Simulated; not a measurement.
{"material": "amorphous SiO₂/largely crystalline HfO₂ with an oxide layer of 50% Al and 50% Sc", "family": "dipole layers between amorphous silica and largely crystalline hafnia", "design": {"dopant": "Sc", "codopant": "Al", "share": 50}, "added_cations_1e14_per_cm2": {"Al": 3.63, "Sc": 3.63}, "method": "Learned potentials made this structure. NEP89 quenched the two films, and PET-MAD relaxed them, and then, with every mass set to 25 u, melted the middle of the stack at 5000 K, held it at 3200 K for 4.5 ps, cooled it to 1400 K in 9 ps and then to 100 K, and relaxed it. r²SCAN at 500 eV (PAW, Γ point, dipole correction) then relaxed it for up to 12 steps, towards 0.12 eV/Å. Atoms tagged 0 stayed where the potentials put them, and those tagged 2 moved as one body. The undoped stacks' and crystalline oxides' values were calculated beforehand in the DFT code, with the same PAW files. A threshold shift is the vacuum step of a blank, which is the same stack with a layer of HfO₂, less this stack's.", "check_against_measurements": "This method missed its check: for six elements, differences between mean shifts were 0.32 V off, where 0.25 was allowed and predicting no change gives 0.44. That supports a large change's direction, and not its size. The other quantities are unchecked. Measured with Al alone, in other stacks: +40 mV for each 10¹⁴/cm² (Suarez-Segovia et al., IEEE Electron Device Letters), and +0.12 V for 0.56 nm of its oxide (Zheng et al., IEEE Transactions on Electron Devices, 2022). Measured with Sc alone, in other stacks: −0.05 V for a whole film of its oxide, with fixed charge taken out (Adachi et al., ECS Transactions 11(4), 157, 2007).", "limits": "There is no silicon channel, gate metal or fixed charge, and the layer was put at the interface by hand. The potentials have no explicit long-range electrostatics. PET-MAD's energies favour large dipoles more than r²SCAN's do, so it probably exaggerates differences between layers. The slab's free faces can set its gap. The melt's height is fixed by an assumed volume for each oxide, which the added thickness mostly repeats.", "note": "This is one small glass. Its step scatters from glass to glass by 0.6 to 1.2 V, depending on the layer, so only the mean of many is a prediction. A state's shares are as the DFT code divides it among the atoms, and another division would give other shares.", "zero_of_the_shifts": "The blank only adds HfO₂ to HfO₂, which should shift nothing, yet its vacuum step lies 0.26 ± 0.05 V from that of the stack with no layer, for an unknown cause. So the zero of these shifts is unsure by about that much, and those from the blank were mostly more negative than the measured ones. This layer's mean shift is negative from the blank and positive from the stack with no layer, so the calculation doesn't show which way it moves a threshold.", "threshold_shift_of_all_cells_V": {"mean": -0.108, "standard_error": 0.071, "cells": 127, "mean_from_the_stack_with_no_layer": 0.156}, "r2SCAN": {"vacuum_step_hafnia_less_silica_eV": -2.69, "slab_gap_eV": 3.651, "highest_filled_state_shares": {"O": 0.94, "Si": 0.0, "Hf": 0.04, "Al": 0.01, "Sc": 0.01}, "lowest_empty_state_shares": {"O": 0.42, "Si": 0.0, "Hf": 0.54, "Al": 0.0, "Sc": 0.04}, "threshold_shift_V": 0.691, "largest_force_left_eV_per_angstrom": 0.117, "dopants": {"Al": {"effective_coordination_number": 4.15, "oxygen_bond_angstrom": 1.799, "share_of_its_oxygens_on_Si": 0.2, "share_of_its_oxygens_on_Hf": 0.8}, "Sc": {"effective_coordination_number": 4.66, "oxygen_bond_angstrom": 2.059, "share_of_its_oxygens_on_Si": 0.25, "share_of_its_oxygens_on_Hf": 0.81}}, "Si_O_Si_bridges": 44, "oxygens_on_one_Si": 8, "O_O_bonds": 0}, "HSE06_on_that_structure": {"vacuum_step_hafnia_less_silica_eV": -2.862, "slab_gap_eV": 4.631}, "structure_from_the_learned_potentials": {"cell_angstrom": [10.5, 10.5, 29.0], "elements": "O O O O Si O O Si O O O Si O O Si O O Si O O O O O O O O O O Si O Si O Si O O Si O Si O O O O Si O Si O O Si O O Si Si Si O O Si O O O O O Si Si O Si Si O Si Si Si O O O O O O O O O O O Hf Hf O Hf Hf O O O O O O O O O O O O O Hf O Hf O Hf O O O Hf O O O O Hf O O O O O Hf O Hf O Hf Hf Hf Hf Hf Hf Hf Hf O O O Hf Hf O O Hf O O O Hf O Hf O Al Sc O Al O O O O O Sc O O Al Sc Al O O O Sc", "tags": "10111101010011110011001101001001100010001001010101010111000000010100100111211111222121211122212122222212121112221111221211211111212212222222111211111111111111111111", "positions_angstrom": [[1.336, 1.923, 10.092], [8.316, 8.392, 5.597], [2.83, 2.683, 12.351], [1.056, 10.155, 15.57], [1.663, 1.097, 15.786], [8.574, 4.802, 12.268], [6.318, 6.711, 5.419], [2.433, 1.595, 11.276], [1.421, 1.264, 5.673], [6.262, 0.692, 10.284], [6.534, 1.057, 6.098], [5.37, 5.598, 6.11], [4.507, 9.231, 10.469], [4.385, 5.124, 9.755], [8.583, 9.01, 11.642], [10.197, 2.678, 12.534], [9.181, 1.003, 5.739], [1.27, 0.757, 8.97], [7.69, 10.246, 12.272], [7.84, 2.338, 11.436], [0.269, 9.429, 5.873], [5.67, 9.144, 5.905], [8.238, 7.555, 12.282], [3.216, 7.402, 9.26], [2.613, 5.385, 7.714], [6.618, 5.964, 10.917], [7.86, 4.992, 8.275], [8.038, 2.604, 7.455], [5.088, 5.513, 11.192], [3.978, 0.631, 5.874], [2.709, 4.539, 6.329], [9.107, 6.236, 10.16], [3.548, 7.958, 10.757], [3.137, 3.019, 6.627], [5.168, 0.045, 8.171], [8.206, 8.943, 8.498], [2.159, 8.283, 11.527], [0.126, 0.5, 6.256], [1.202, 4.577, 5.737], [2.591, 0.856, 8.043], [1.813, 0.307, 12.086], [9.595, 8.329, 7.919], [6.825, 8.054, 6.18], [4.293, 6.86, 11.67], [2.78, 1.459, 6.542], [3.755, 1.171, 10.391], [8.992, 4.563, 5.935], [8.117, 6.142, 11.462], [10.44, 6.802, 5.945], [4.484, 3.904, 15.437], [10.389, 5.257, 6.418], [1.16, 9.53, 11.335], [3.793, 6.082, 8.554], [1.145, 9.842, 9.735], [9.525, 3.687, 10.081], [6.889, 1.088, 11.685], [3.939, 5.173, 5.442], [8.042, 10.459, 7.932], [7.034, 8.044, 7.809], [0.086, 0.824, 7.868], [4.993, 6.322, 7.511], [9.786, 8.22, 6.304], [7.77, 4.099, 6.925], [8.18, 8.978, 10.084], [9.235, 4.966, 9.144], [4.842, 0.149, 9.762], [6.305, 4.276, 6.267], [5.329, 0.082, 6.548], [9.081, 3.368, 11.62], [7.97, 1.132, 6.82], [10.423, 5.112, 8.052], [10.165, 9.246, 11.859], [4.882, 3.598, 19.876], [8.913, 4.02, 16.388], [5.758, 7.13, 23.527], [9.927, 7.189, 19.871], [6.972, 10.434, 19.271], [1.993, 4.97, 16.025], [10.143, 5.465, 17.876], [7.631, 5.613, 19.17], [8.521, 1.878, 21.765], [1.801, 8.875, 23.153], [4.387, 0.126, 22.054], [4.535, 0.068, 19.926], [9.634, 3.628, 22.054], [5.61, 5.303, 19.095], [5.799, 5.373, 21.571], [8.651, 7.654, 16.031], [4.568, 6.87, 15.567], [4.439, 8.864, 17.988], [8.2, 7.124, 23.58], [2.948, 0.126, 23.578], [3.272, 5.376, 21.766], [8.11, 0.155, 16.453], [0.507, 7.128, 23.525], [9.914, 2.221, 17.915], [5.758, 3.626, 23.529], [0.55, 8.874, 21.568], [2.948, 3.626, 23.581], [1.8, 5.376, 23.153], [8.199, 0.125, 23.578], [7.053, 8.875, 23.155], [0.604, 2.305, 15.272], [1.801, 1.874, 23.154], [9.868, 3.703, 19.994], [0.549, 5.376, 21.567], [3.181, 1.454, 15.285], [0.568, 3.899, 16.735], [4.715, 7.104, 19.885], [3.271, 1.877, 21.765], [8.523, 8.875, 21.764], [8.52, 5.377, 21.763], [6.45, 7.467, 15.667], [9.73, 9.086, 17.967], [6.027, 1.935, 15.531], [8.148, 2.553, 14.356], [8.199, 3.627, 23.581], [5.799, 1.868, 21.572], [0.626, 8.918, 19.432], [0.548, 1.867, 21.569], [0.762, 5.457, 19.549], [6.947, 5.697, 14.874], [7.051, 1.874, 23.156], [5.875, 8.815, 19.35], [0.711, 1.946, 19.396], [8.455, 3.959, 18.377], [7.223, 0.523, 14.611], [7.086, 3.88, 15.493], [4.386, 3.627, 22.058], [5.746, 1.754, 19.456], [2.948, 7.125, 23.579], [5.799, 8.874, 21.571], [2.07, 8.784, 18.006], [9.637, 0.127, 22.052], [7.051, 5.376, 23.156], [3.271, 8.876, 21.764], [0.508, 3.628, 23.523], [4.386, 7.128, 22.055], [5.759, 0.127, 23.527], [0.507, 0.126, 23.525], [6.479, 9.191, 14.734], [3.186, 10.488, 18.297], [2.012, 6.964, 19.564], [9.637, 7.126, 22.052], [6.445, 4.169, 17.486], [3.362, 7.412, 18.475], [4.453, 2.888, 13.334], [3.989, 5.812, 17.848], [9.779, 1.942, 14.045], [7.557, 2.297, 18.982], [5.077, 4.361, 12.306], [1.54, 3.766, 18.625], [1.872, 0.221, 19.742], [5.872, 1.372, 12.924], [9.646, 9.436, 15.79], [9.274, 0.25, 14.24], [4.514, 1.59, 17.82], [3.727, 5.43, 16.067], [8.763, 7.206, 17.954], [4.463, 2.268, 16.196], [6.746, 7.69, 17.886], [1.818, 1.343, 17.438], [9.9, 0.253, 19.906], [8.601, 0.546, 18.298]]}, "structure_after_r2SCAN": {"cell_angstrom": [10.5, 10.5, 29.0], "elements": "O O O O Si O O Si O O O Si O O Si O O Si O O O O O O O O O O Si O Si O Si O O Si O Si O O O O Si O Si O O Si O O Si Si Si O O Si O O O O O Si Si O Si Si O Si Si Si O O O O O O O O O O O Hf Hf O Hf Hf O O O O O O O O O O O O O Hf O Hf O Hf O O O Hf O O O O Hf O O O O O Hf O Hf O Hf Hf Hf Hf Hf Hf Hf Hf O O O Hf Hf O O Hf O O O Hf O Hf O Al Sc O Al O O O O O Sc O O Al Sc Al O O O Sc", "tags": "10111101010011110011001101001001100010001001010101010111000000010100100111211111222121211122212122222212121112221111221211211111212212222222111211111111111111111111", "positions_angstrom": [[1.359, 1.924, 10.095], [8.316, 8.392, 5.597], [2.895, 2.654, 12.374], [1.458, 10.373, 15.605], [2.053, 1.325, 15.772], [8.608, 4.799, 12.275], [6.318, 6.711, 5.419], [2.463, 1.597, 11.271], [1.421, 1.264, 5.673], [6.28, 0.714, 10.366], [6.534, 1.057, 6.098], [5.37, 5.598, 6.11], [4.537, 9.245, 10.466], [4.392, 5.123, 9.753], [8.623, 8.994, 11.64], [10.392, 2.792, 12.482], [9.181, 1.003, 5.739], [1.27, 0.757, 8.97], [7.798, 10.253, 12.317], [7.99, 2.289, 11.498], [0.269, 9.429, 5.873], [5.67, 9.144, 5.905], [8.249, 7.547, 12.283], [3.229, 7.405, 9.263], [2.613, 5.385, 7.714], [6.649, 5.943, 10.909], [7.86, 4.992, 8.275], [8.038, 2.604, 7.455], [5.112, 5.521, 11.172], [3.978, 0.631, 5.874], [2.709, 4.539, 6.329], [9.129, 6.235, 10.165], [3.584, 7.973, 10.746], [3.137, 3.019, 6.627], [5.168, 0.045, 8.171], [8.206, 8.943, 8.498], [2.207, 8.294, 11.536], [0.126, 0.5, 6.256], [1.202, 4.577, 5.737], [2.591, 0.856, 8.043], [1.827, 0.314, 12.082], [9.595, 8.329, 7.919], [6.825, 8.054, 6.18], [4.343, 6.878, 11.65], [2.78, 1.459, 6.542], [3.786, 1.184, 10.391], [8.992, 4.563, 5.935], [8.142, 6.134, 11.461], [10.44, 6.802, 5.945], [4.931, 4.096, 15.518], [10.389, 5.257, 6.418], [1.191, 9.524, 11.331], [3.793, 6.082, 8.554], [1.154, 9.844, 9.739], [9.538, 3.688, 10.068], [6.979, 1.086, 11.743], [3.939, 5.173, 5.442], [8.042, 10.459, 7.932], [7.034, 8.044, 7.809], [0.086, 0.824, 7.868], [4.993, 6.322, 7.511], [9.786, 8.22, 6.304], [7.77, 4.099, 6.925], [8.187, 8.985, 10.091], [9.235, 4.966, 9.144], [4.88, 0.166, 9.771], [6.305, 4.276, 6.267], [5.329, 0.082, 6.548], [9.175, 3.387, 11.623], [7.97, 1.132, 6.82], [10.423, 5.112, 8.052], [10.207, 9.198, 11.857], [5.313, 3.832, 19.939], [9.282, 4.198, 16.417], [6.198, 7.368, 23.578], [10.341, 7.418, 19.92], [7.365, 10.653, 19.283], [2.413, 5.102, 16.093], [10.547, 5.651, 17.906], [8.056, 5.817, 19.239], [8.961, 2.117, 21.815], [2.241, 9.114, 23.204], [4.827, 0.365, 22.105], [4.94, 0.306, 19.969], [10.074, 3.867, 22.104], [6.038, 5.538, 19.139], [6.239, 5.612, 21.622], [9.054, 7.843, 16.09], [4.966, 7.055, 15.656], [4.843, 9.101, 18.029], [8.64, 7.363, 23.63], [3.388, 0.365, 23.628], [3.712, 5.615, 21.816], [8.547, 0.343, 16.488], [0.947, 7.367, 23.576], [10.334, 2.444, 17.958], [6.198, 3.864, 23.579], [0.99, 9.113, 21.619], [3.389, 3.864, 23.632], [2.24, 5.614, 23.204], [8.64, 0.364, 23.628], [7.493, 9.114, 23.205], [0.952, 2.484, 15.248], [2.241, 2.112, 23.204], [10.279, 3.925, 20.046], [0.989, 5.615, 21.618], [3.568, 1.729, 15.244], [0.952, 4.059, 16.771], [5.117, 7.345, 19.942], [3.711, 2.116, 21.815], [8.963, 9.114, 21.815], [8.96, 5.616, 21.814], [6.842, 7.632, 15.73], [10.155, 9.291, 17.999], [6.443, 2.062, 15.688], [8.496, 2.701, 14.401], [8.639, 3.866, 23.632], [6.239, 2.107, 21.622], [1.021, 9.149, 19.47], [0.988, 2.106, 21.62], [1.158, 5.67, 19.585], [7.347, 5.872, 14.934], [7.491, 2.113, 23.206], [6.272, 9.042, 19.382], [1.117, 2.195, 19.454], [8.843, 4.165, 18.401], [7.564, 0.687, 14.673], [7.438, 4.044, 15.514], [4.826, 3.866, 22.108], [6.154, 1.987, 19.493], [3.389, 7.364, 23.629], [6.239, 9.112, 21.622], [2.48, 9.006, 18.075], [10.077, 0.366, 22.103], [7.492, 5.614, 23.206], [3.711, 9.115, 21.815], [0.948, 3.867, 23.574], [4.826, 7.367, 22.105], [6.199, 0.366, 23.578], [0.948, 0.365, 23.576], [6.828, 9.37, 14.85], [3.586, 10.729, 18.33], [2.42, 7.16, 19.598], [10.077, 7.365, 22.103], [6.85, 4.386, 17.556], [3.77, 7.635, 18.525], [4.524, 2.898, 13.341], [4.389, 6.025, 17.916], [10.108, 2.077, 14.026], [7.976, 2.5, 19.035], [5.098, 4.385, 12.306], [1.956, 3.978, 18.698], [2.28, 0.483, 19.762], [6.048, 1.447, 13.034], [10.048, 9.621, 15.793], [9.602, 0.385, 14.224], [4.894, 1.826, 17.874], [4.138, 5.603, 16.139], [9.175, 7.403, 17.994], [4.863, 2.471, 16.239], [7.137, 7.864, 17.95], [2.241, 1.617, 17.409], [10.312, 0.469, 19.954], [9.015, 0.754, 18.334]]}, "run_times": ["melt and quench of 2 cells with the learned potential PET-MAD, 64 runs (164 atoms): 2,060 to 5,225 s each on 4 vCPUs (AMD EPYC, Intel Xeon).", "r²SCAN relaxation, 128 runs (164 atoms): 98 to 963 s each on 16 vCPUs (AMD EPYC, Intel Xeon).", "HSE06 single point, 4 runs (164 atoms): 377 to 1,376 s each on 16 vCPUs (AMD EPYC, Intel Xeon)."]}